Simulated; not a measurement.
{"formula": "AuIr5S8", "space_group": "F-43m", "property": "Mössbauer parameters", "of": {"nucleus": "197Au"}, "method": {"name": "r²SCAN", "program": "dft", "known_error": "In our tests on ten salts, and no alloy, its splittings missed the measured ones by 0.4 mm/s on average, and by as much where they were small."}, "notes": ["The parameters are for atoms at rest. They are calculated with harder PAW data than usual. Velocities are for the γ ray of 77.3 keV.", "The hyperfine field rests on the calculated magnetic order, leaves out its orbital and dipolar parts, which can be as large, and isn't given as a value. It has hardly been tested at this nucleus, and may be several times off.", "The values leave out spin–orbit coupling.", "The remaining notes are on the crystal's structure and ground state.", "The magnetic orders were compared without spin–orbit coupling, which is strong on Ir, and can change which is lowest.", "r²SCAN can give a metal moments that are too large, or that the real one lacks, and can choose the wrong order."], "caution": "The crystal's structure or ground state is in some doubt; see the notes after the results.", "values": {"sites": {"Au": {"isomer_shift_mm_per_s": null, "quadrupole_splitting_mm_per_s": 0, "contact_hyperfine_field_T": null}}}, "structure": {"cell": {"a": 9.966}, "sites": [["Au", "4a", 0, 0, 0], ["Ir", "4c", 0.25, 0.25, 0.25], ["Ir", "16e", 0.6259, 0.6259, 0.6259], ["S", "16e", 0.3852, 0.3852, 0.3852], ["S", "16e", 0.8602, 0.8602, 0.8602]], "relaxed_in": "r²SCAN", "starting_structure": "a guess, made by putting other elements into a known structure and scaling its cell"}, "ground_state": {"method": "r²SCAN", "program": "dft", "energy_above_hull_meV_per_atom": 135, "magnetic_order": "ferromagnetic", "kind_of_order_is_decided_in_this_method": false}, "notes_on_the_results": {"notes": ["At Au the isomer shift comes out as −0.59 mm/s.", "At Au the calculation gives a contact hyperfine field of −4.9 T, counted as positive along the crystal's net spin moment.", "By Löwdin's projections, Au's d orbitals hold 9.64 electrons. These counts move charge from anions to cations, so they compare only between sites with like neighbours, and to about 0.03 electron.", "The isomer shift is against a source in Pt, from the density at the nucleus by a straight line that is fitted to the measured shifts of 12 sites. It misses those by nearly a fifth of their range, so the shift isn't given as a value.", "The remaining notes are on the crystal's structure and ground state.", "The magnetic order is undecided, since the lowest states are too close to rank with confidence.", "The Ir ions lie on a symmetry axis and, by a rough count from the net moment, may have their d level partly filled. Uniform strains that split it led to no clearly lower state, but no run started from a Jahn–Teller distortion that alternates from ion to ion. So r²SCAN could have missed a gap that needs such a distortion, or an order of the orbitals or charges."]}, "run_times": {"this_property": ["r²SCAN single point with electric field gradients (14 atoms, 9×9×9 k-mesh, spin-polarised, 800 eV cutoff): 2.0 min on 16 vCPUs (AMD EPYC).", "r²SCAN single point with electric field gradients (14 atoms, 7×7×7 k-mesh, spin-polarised, 800 eV cutoff): 3.3 min on 4 vCPUs (AMD EPYC).", "r²SCAN single point (14 atoms, 7×7×7 k-mesh, spin-polarised): 75 s on 4 vCPUs (AMD EPYC).", "Together these used 50 vCPU-minutes."]}}